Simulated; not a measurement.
{"formula": "Sr2YBiO6", "space_group": "R-3", "property": "spin–orbit splittings at the band edges", "method": {"name": "r²SCAN with spin–orbit coupling", "program": "dft", "known_error": "In our tests on 11 semiconductors with no atom heavier than tellurium, r²SCAN's split-off energies were typically 5% under the measured ones (in Carrier and Wei, arXiv:cond-mat/0403409), while its gaps are usually too narrow, and its spin splittings have had only one test against measurement (Sakano et al., arXiv:1205.3005)."}, "notes": ["The bands, and so the gap, were made self-consistent with spin–orbit coupling, with no atom moved.", "The crystal has an inversion, which with time reversal keeps every level twofold, so no band's spins are split.", "Coordinates of k are in the reciprocal axes of the conventional cell.", "The remaining notes are on the crystal's structure and ground state.", "The gap in r²SCAN is typically 20 to 30% too narrow, by our tests."], "values": {"r²SCAN_gap_without_the_coupling_eV": 2.94, "r²SCAN_gap_with_the_coupling_eV": 2.97, "valence_top_at": "zone-boundary point k = (0.5, 0, 0.5)", "conduction_bottom_at": "zone-boundary point k = (0, 0.5, 1)", "valence_spin_splitting_meV": 0, "valence_spin_splitting_coefficient_α_eV_Å": 0, "conduction_spin_splitting_meV": 0, "conduction_spin_splitting_coefficient_α_eV_Å": 0}, "structure": {"cell": {"a": 5.992, "c": 14.419}, "sites": [["Sr", "6c", 0, 0, 0.2566], ["Y", "3a", 0, 0, 0], ["Bi", "3b", 0, 0, 0.5], ["O", "18f", 0.0164, 0.426, 0.2501]], "relaxed_in": "r²SCAN", "starting_structure": "a calculated one from the Open Quantum Materials Database"}, "ground_state": {"method": "r²SCAN", "program": "dft", "energy_above_hull_meV_per_atom": 16, "magnetic_order": "none"}, "notes_on_the_results": {"notes": ["Without the coupling, neither edge is a threefold level that lies clear of the other bands, so no split-off energy is given.", "The remaining notes are on the crystal's structure and ground state.", "The crystal lies 16 meV per atom above another structure of this formula, one built by analogy with a form of Sr₂DyBiO₆, in space group P2_1/c."]}, "run_times": {"this_property": ["r²SCAN+SOC single point with band energies (10 atoms, 4×4×4 k-mesh, with a search for the band edges over many further k-points): 8 s on 16 vCPUs (AMD EPYC)."]}}